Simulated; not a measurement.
{"material": "Tm on BeTe(110)", "family": "semiconductors under one contact", "design": {"semiconductor": "BeTe", "face": "(110)", "contact": "Tm"}, "name": "Tm on BeTe(110)", "semiconductor": "BeTe", "semiconductor_face": "(110)", "contact": "Tm", "contact_structure": "hcp", "contact_space_group": "P6_3/mmc", "spin": "none, so any magnetic order is left out", "terminating_element": null, "segregated_element": null, "method": "Periodic cells of alternating semiconductor and contact, each with two interfaces and its own orientation of the contact, which takes the strain. The learned potential PET-MAD chose each cell's endings and arrangement. Our DFT code then relaxed all but the semiconductor's middle in r²SCAN (PAW, 480 eV). A barrier joins r²SCAN's Fermi level to the bulk's HSE06 band edges through the electrostatic potential in that middle, with spin–orbit coupling in the valence edge. It and the interface energy are means of the cell's two interfaces. The interface energy is against the bulk semiconductor and the strained contact, whose strain energy is the learned potential's, at the chemical potentials given, which are in the middle of any range that is left free, and against the pure element for any added atoms. That with no reservoir has each cell at the potentials that favour it least, of those that the two crystals allow. A relaxation has settled once its forces are under 0.12 eV/Å and the next step promises under 0.03 eV, or once they are under 0.35 eV/Å and two steps have gained under 0.03 eV.", "check_against_measurements": {"summary": "The calculated electron barriers were compared with 84 published values, for cleanly laid metals and a few silicides on 16 semiconductors, and their difference between two semiconductors under one contact was 0.42 eV off (root mean square), or 0.38 eV without two partly finished cases. Diamond, SiC, GaN and ZnO were then set aside, as their barriers had been 0.6 to 1.2 eV off in separate checks of changing the contact, and on the other eleven it was 0.30 eV off, against 0.58 eV for predicting none, with barriers that were 0.16 eV too low on average, and nearly 0.4 eV on ZnS, ZnTe and CdTe. The difference between two contacts on one III–V crystal was worse than predicting none, and so was that between two nitrides or other such compounds on Si or Ge. On Ge, counting a later comparison, six of the seven contacts that were calculated under 0.35 eV measure 0.49 to 0.60. The ordered alloys, InAs, GaSb, AlSb, AlP, BP, BAs, BeTe, CdSe, the polar faces of CdS, compound contacts on any of these but Si and Ge, hole barriers, interface energies and the effect of changing the face are unchecked.", "properties": {"electron barrier": {"bar": "missed, with an error in a change of 0.42 eV, against a bar of 0.40 and 1.50 for predicting no change, once two partly finished cases are counted", "least_change_taken_as_resolved": "0.45 eV"}}, "failed": {"a barrier's change between two contacts on one III–V crystal": "an error in a change of 0.22 eV, against a bar of 0.40 and 0.17 for predicting no change", "a barrier's change between two nitrides or other such compounds on Si or Ge": "an error in a change of 0.36 eV, against a bar of 0.40 and 0.26 for predicting no change"}}, "known_limit": "Where our DFT code holds a lanthanide's 4f shell in the core, it uses pslibrary's PAW files with an added f projector. That projector was set by agreement with VASP, so a repeat in VASP isn't wholly independent.", "notes": ["the 4f electrons of Tm are held in the core, as for a trivalent atom", "every interface is clean and at 0 K; the search lets the outer 3 to 4 Å of each crystal mix, which for a reactive metal can take up most or all of the contact, as that may be only 11 Å thick", "the search is short and can miss the lowest arrangement, and the barriers have no image lowering or band bending", "the k-mesh is shifted to leave out the zone's centre, so states at a band's very edge aren't sampled; a negative barrier means that the Fermi level lies in the band, and its size is rough", "VASP supplied the band edges' small steps from the k-mesh to the true extrema, and the spin–orbit shift", "the learned potential was given Y in place of Tm"], "caution": "Some of these results are doubtful; see the notes after them.", "electron_barrier_eV": 0.94, "hole_barrier_eV": 1.47, "hse06_band_gap_eV": 2.41, "interface_energy_J_per_m2": -2.35, "interface_energy_with_no_reservoir_J_per_m2": -1.69, "values_are": "means over the cells", "cells_without_a_result": 0, "barrier_standard_error_eV": 0.14, "barrier_standard_error_is": "from the 0.14 eV by which such a contact's cells usually scatter", "chemical_potentials_against_the_elements_eV": {"Be": -0.47, "Te": -0.47, "Tm": 0.0}, "cells": [{"contact_face": "(10-11)", "contact_strains_percent": [6.1, -4.9], "area_angstrom2": 45.3, "formula": "Be22Te30Tm18", "electron_barrier_eV": 0.94, "hole_barrier_eV": 1.47, "interface_energy_J_per_m2": -2.35, "k_mesh": [4, 4, 1], "largest_force_eV_per_angstrom": 0.065, "relaxation_settled": true, "thickest_mixed_layer_angstrom": 3.0, "contact_atoms": 18, "contact_atoms_over_3.6_angstrom_from_the_semiconductors": 4, "structure_from_the_learned_potential": {"lattice_angstrom": [[4.002, 5.66, 0.0], [-4.002, 5.66, 0.0], [-0.914, 2.225, 40.452]], "species": ["Tm", "Tm", "Tm", "Tm", "Te", "Tm", "Te", "Te", "Tm", "Tm", "Te", "Be", "Te", "Te", "Be", "Be", "Be", "Te", "Te", "Te", "Te", "Be", "Be", "Te", "Te", "Be", "Be", "Te", "Te", "Be", "Be", "Te", "Te", "Be", "Be", "Te", "Te", "Be", "Be", "Te", "Te", "Be", "Be", "Te", "Te", "Be", "Be", "Te", "Te", "Be", "Be", "Be", "Te", "Be", "Te", "Tm", "Te", "Te", "Tm", "Tm", "Te", "Te", "Tm", "Tm", "Tm", "Tm", "Tm", "Tm", "Tm", "Tm"], "cartesian_positions_angstrom": [[2.724, 5.235, -17.741], [0.52, 2.47, -16.97], [-1.854, 5.02, -16.996], [0.314, 7.791, -16.765], [0.818, 5.128, -15.204], [-0.29, 10.749, -14.52], [-2.099, 7.2, -14.376], [-1.888, 2.981, -14.324], [0.259, 6.974, -12.506], [0.393, 3.138, -12.075], [-0.714, 9.899, -11.77], [0.036, 5.453, -10.2], [-2.046, 6.934, -10.061], [2.096, 7.28, -10.057], [-0.099, 11.283, -9.874], [-1.994, 8.425, -8.017], [2.002, 8.55, -7.961], [0.044, 4.247, -8.056], [-0.033, 9.866, -7.948], [-2.001, 7.075, -6.004], [2.001, 7.075, -6.004], [-4.002, 5.66, -6.004], [0.0, 5.66, -6.004], [0.0, 9.905, -4.002], [0.0, 4.245, -4.002], [-2.001, 8.49, -4.002], [-2.001, 2.83, -4.002], [-2.001, 7.075, -2.001], [2.001, 7.075, -2.001], [0.0, 0.0, -2.001], [0.0, 5.66, -2.001], [0.0, 9.905, 0.0], [0.0, 4.245, 0.0], [2.001, 2.83, 0.0], [-2.001, 2.83, 0.0], [-2.001, 7.075, 2.001], [2.001, 7.075, 2.001], [-4.002, 5.66, 2.001], [0.0, 5.66, 2.001], [0.0, 9.905, 4.002], [0.0, 4.245, 4.002], [2.001, 2.83, 4.002], [-2.001, 2.83, 4.002], [-2.001, 7.075, 6.004], [2.001, 7.075, 6.004], [-4.002, 5.66, 6.004], [0.0, 5.66, 6.004], [-0.005, 9.848, 7.994], [0.0, 4.274, 8.049], [-2.041, 8.502, 7.962], [2.032, 8.493, 7.99], [-0.031, 11.265, 9.91], [-2.009, 7.079, 9.956], [0.006, 5.707, 10.042], [2.011, 7.121, 10.032], [0.092, 1.816, 12.19], [-0.168, 10.135, 12.282], [-0.124, 4.733, 12.3], [-2.203, 4.618, 14.569], [1.902, 5.208, 14.568], [-0.335, 7.127, 15.174], [-0.281, 2.119, 15.294], [-1.943, 8.442, 17.392], [0.048, 11.218, 17.646], [1.534, 7.969, 17.699], [-0.464, 5.146, 17.716], [1.899, 5.074, 20.385], [-0.052, 2.376, 20.236], [-0.668, 7.489, 20.414], [-2.638, 4.712, 20.754]]}, "structure_relaxed_in_r2scan": {"lattice_angstrom": [[4.002, 5.66, 0.0], [-4.002, 5.66, 0.0], [-0.996, 2.258, 39.883]], "species": ["Tm", "Tm", "Tm", "Tm", "Te", "Tm", "Te", "Te", "Tm", "Tm", "Te", "Be", "Te", "Te", "Be", "Be", "Be", "Te", "Te", "Te", "Te", "Be", "Be", "Te", "Te", "Be", "Be", "Te", "Te", "Be", "Be", "Te", "Te", "Be", "Be", "Te", "Te", "Be", "Be", "Te", "Te", "Be", "Be", "Te", "Te", "Be", "Be", "Te", "Te", "Be", "Be", "Be", "Te", "Be", "Te", "Tm", "Te", "Te", "Tm", "Tm", "Te", "Te", "Tm", "Tm", "Tm", "Tm", "Tm", "Tm", "Tm", "Tm"], "cartesian_positions_angstrom": [[2.836, 5.308, -17.581], [0.671, 2.502, -17.006], [-1.824, 5.008, -16.817], [0.363, 7.85, -16.645], [0.883, 5.164, -15.122], [-0.21, 10.777, -14.474], [-2.102, 7.237, -14.303], [-1.881, 3.003, -14.18], [0.234, 6.986, -12.498], [0.424, 3.198, -12.092], [-0.699, 9.866, -11.758], [0.009, 5.466, -10.201], [-2.085, 6.938, -10.061], [2.075, 7.275, -10.067], [-0.129, 11.272, -9.895], [-2.028, 8.424, -8.039], [1.993, 8.54, -7.99], [0.019, 4.261, -8.044], [-0.049, 9.866, -7.947], [-2.001, 7.075, -6.004], [2.001, 7.075, -6.004], [-4.002, 5.66, -6.004], [0.0, 5.66, -6.004], [0.0, 9.905, -4.002], [0.0, 4.245, -4.002], [-2.001, 8.49, -4.002], [-2.001, 2.83, -4.002], [-2.001, 7.075, -2.001], [2.001, 7.075, -2.001], [0.0, 0.0, -2.001], [0.0, 5.66, -2.001], [0.0, 9.905, 0.0], [0.0, 4.245, 0.0], [2.001, 2.83, 0.0], [-2.001, 2.83, 0.0], [-2.001, 7.075, 2.001], [2.001, 7.075, 2.001], [-4.002, 5.66, 2.001], [0.0, 5.66, 2.001], [0.0, 9.905, 4.002], [0.0, 4.245, 4.002], [2.001, 2.83, 4.002], [-2.001, 2.83, 4.002], [-2.001, 7.075, 6.004], [2.001, 7.075, 6.004], [-4.002, 5.66, 6.004], [0.0, 5.66, 6.004], [-0.005, 9.861, 8.002], [0.001, 4.28, 8.043], [-2.039, 8.494, 7.999], [2.034, 8.493, 8.013], [-0.017, 11.256, 9.955], [-2.017, 7.097, 10.0], [-0.002, 5.705, 10.08], [2.017, 7.124, 10.04], [0.047, 1.829, 12.22], [-0.119, 10.191, 12.293], [-0.077, 4.693, 12.283], [-2.176, 4.671, 14.616], [1.933, 5.186, 14.603], [-0.309, 7.085, 15.096], [-0.309, 2.106, 15.251], [-1.873, 8.437, 17.276], [0.058, 11.249, 17.481], [1.482, 8.002, 17.58], [-0.446, 5.12, 17.614], [1.968, 5.062, 20.109], [-0.035, 2.38, 19.972], [-0.663, 7.483, 20.249], [-2.637, 4.715, 20.409]]}}], "notes_on_the_results": {"notes": ["in cell 1 the two interfaces together are rich in the semiconductor's anions, as the search could choose among a face's endings and add atoms; a real contact with fewer to draw on could have another barrier", "in its cell the two crystals have mixed, so the interface isn't abrupt: the barrier there is that of the mixed layer found, and not of the contact's own crystal and face, and the interface energy includes the heat of that reaction, as far as this thin cell and short search let it go", "the search could add or remove atoms at the chemical potentials given, as if from a reservoir, and the interface energy includes what that gained; had the two crystals been their only source, with pure elements left over, the same cells would give −1.69 J/m², or less if those elements reacted in turn", "the learned potential has this contact's own cell up to 4% from r²SCAN's, so its choice of cells, and the strain energy that the interface energy rests on, are less sure"]}, "run_times": ["structure search with the learned potential PET-MAD, 3 runs (70 to 170 atoms): 295 to 780 s each on 16 vCPUs (AMD EPYC, Intel Xeon).", "r²SCAN relaxation in our DFT code (70 atoms): 56 s on 16 vCPUs (AMD EPYC).", "r²SCAN single point in our DFT code (70 atoms): 208 s on 16 vCPUs (AMD EPYC)."]}